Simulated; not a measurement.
{"title": "CH₃* + H* → CH₄(g), at two bonded surface atoms (Ga–CH₃ and N–H) on GaN(10-10), strained by +3.0% in its plane", "sort": "recombinative desorption", "process": "epitaxy on GaN from the vapour, or its doping, pretreatment or contamination", "equation": "CH₃* + H* → CH₄(g)", "surface": "GaN(10-10), strained by +3.0% in its plane: the unreconstructed m-plane. It is clean but for the reacting site. The site is two bonded surface atoms (Ga and N), of which the first bears CH₃ and the second H. In the equation, * marks a group on the surface.", "series": [{"series": "recombinative desorption, as the strain changes (reaction: CH₃* + H* → CH₄(g); crystal: GaN; face: (10-10); cover of the other sites: none; at two bonded surface atoms (Ga–CH₃ and N–H))", "what_changes": "the strain", "here": "strained by +3.0% in its plane"}, {"series": "recombinative desorption, as the reaction changes (crystal: GaN; face: (10-10); cover of the other sites: none; site: two bonded surface atoms; strain: strained by +3.0% in its plane)", "what_changes": "the reaction", "here": "CH₃* + H* → CH₄(g), at two bonded surface atoms (Ga–CH₃ and N–H)"}], "method": {"slab": "The slab has 6 atomic layers, and was built, before its strain, at the bulk's r²SCAN+rVV10 lattice constants. Its lowest two layers are held, as is the underside's ending of H. The top's reconstruction and cover were chosen, and weren't tested against others. For this record DFT relaxed all but the 48 held atoms of the slab's 117 (Ga₄₈CH₂₀N₄₈), in a periodic cell of 13.09 by 10.66 Å at 90° (1.40 nm²) that is 22.5 Å high.", "dft": "Plane-wave PAW DFT in our DFT code, with a cutoff of 510 eV (around which the plane waves fade out), a 2×2 mesh of k-points shifted from Γ by 0.5 and 0.5 of a step, Gaussian smearing of 0.02 eV and a dipole correction. Each gas is one molecule in a box, at the same cutoff. Structures were converged on r²SCAN+rVV10's own forces, to 0.03 eV/Å unless a doubt says otherwise, by our optimiser, in which a learned potential only chooses the next point. Each energy is then a single point with a search for lower electronic states, magnetic ones included. The values in HSE06-D3(BJ), rev-vdW-DF2, RPBE and ωB97M-V are such single points on r²SCAN+rVV10's structures, and not those methods' own minima or saddles. RPBE has no dispersion term, so can put a state that dispersion binds, as it does a large adsorbed molecule, far too high.", "search": "Paths were searched with the potential PET-MAD (PET-MAD-S 1.6, learned from r²SCAN without spin), with D3(BJ) added. From 1 choice of reacting atoms it relaxed 96 poses with the bonds half made, tried to climb from 2 of them to saddles, and drove the bonds from 10 other starts, and found 12 paths, repeats included. One of the lowest paths was then tried in DFT. Each saddle has a negative curvature in DFT, and was followed down on both sides. A lower path, or another reaction altogether, may exist.", "zero_point_terms": "They are harmonic, from the vibrations of 11 atoms at and around the reacting bonds, with all the others held. Each is for r²SCAN+rVV10's own states, and needn't suit a method whose value is between others.", "warnings": "The optimiser's points go through the program's interface for dynamics, which can warn of a trajectory's energy whenever the search jumps to an unrelated structure. A real change of electronic state at a given structure shows against its single point, and is then listed as a doubt."}, "known_errors": ["This sort of step missed our check against measurements. Against 6 measured barriers to the desorption of H₂ from Si, Ge and diamond, and of HCl and HBr from Ge, with zero-point terms added and the lowest of our mechanisms for each, r²SCAN+rVV10 was off by 0.33 eV on average (15% of their mean size), and too high in 4. On the same structures the error was 0.34 eV (15%) in HSE06-D3(BJ), 0.43 eV (19%) in rev-vdW-DF2, 0.49 eV (21%) in RPBE. Of 8 differences over 0.3 eV between those cases, r²SCAN+rVV10 had the right sign in 8, and was off by 0.63 eV (39%) on average. Most of the references rest on desorption peaks with an assumed prefactor, and are uncertain by about 15%. The largest misses, on diamond, are each for one mechanism. ", "In 94 random steps of this kind, a second search with two to four times the tries found a path more than 0.1 eV lower, or one with no barrier, in 6, where barriers averaged 1.0 eV. Six slower ones hadn't ended, and neither search can find a mechanism that wasn't among its routes.", "On our structures, mostly of non-metals, VASP's single points repeated 133 of r²SCAN+rVV10's barriers to 0.008 eV on average (1% of their mean size), and 159 reaction energies to 0.012 eV (1%). A finer k-mesh moved such values by under 0.01 eV on average (under 1%), and by 0.17 eV at most.", "Energies are electronic ones, extrapolated to no smearing, with no zero-point, thermal or entropy terms and no spin–orbit coupling. They hold for this slab and coverage, and the slab's size wasn't varied for this case."], "reacting_bonds": {"site_and_mechanism": "the two groups join and leave", "bonds_to_form": ["C114–H113"], "bonds_to_break": ["Ga2–C114", "N6–H113"]}, "outcome": "One saddle was found on the path.", "values": [{"quantity": "barrier", "definition": "The energy of the saddle less that of the surface before the step.", "eV": {"r²SCAN+rVV10": 2.33, "HSE06-D3(BJ)": 2.4, "rev-vdW-DF2": 2.28, "RPBE": 2.3, "ωB97M-V": 2.55}, "agreement": "The slab's 4 methods with dispersion span 0.27 eV, or 12% of r²SCAN+rVV10's value.", "zero_point_term_to_add_eV": {"r²SCAN+rVV10": -0.15}}, {"quantity": "reverse barrier", "definition": "The energy of the saddle less that of the path's end.", "eV": {"r²SCAN+rVV10": 0.99, "HSE06-D3(BJ)": 0.99, "rev-vdW-DF2": 1.02, "RPBE": 1.13, "ωB97M-V": 1.14}, "agreement": "The slab's 4 methods with dispersion span 0.15 eV, or 15% of r²SCAN+rVV10's value.", "zero_point_term_to_add_eV": {"r²SCAN+rVV10": -0.11}}, {"quantity": "reaction energy", "definition": "The energy of the products apart less that of the surface before the step. It's negative where the step releases energy. The surface after is the lowest of 2 relaxed forms.", "eV": {"r²SCAN+rVV10": 1.6, "HSE06-D3(BJ)": 1.68, "rev-vdW-DF2": 1.44, "RPBE": 1.07, "ωB97M-V": 1.68}, "agreement": "The slab's 4 methods with dispersion agree on the sign, and span 0.24 eV, or 15% of r²SCAN+rVV10's value. RPBE, without dispersion, has the same sign as r²SCAN+rVV10.", "zero_point_term_to_add_eV": {"r²SCAN+rVV10": -0.08}}, {"quantity": "reaction energy before anything leaves", "definition": "The energy of the path's end less that of the surface before the step.", "eV": {"r²SCAN+rVV10": 1.35, "HSE06-D3(BJ)": 1.41, "rev-vdW-DF2": 1.25, "RPBE": 1.18, "ωB97M-V": 1.41}, "agreement": "The slab's 4 methods with dispersion agree on the sign, and span 0.16 eV, or 12% of r²SCAN+rVV10's value. RPBE, without dispersion, has the same sign as r²SCAN+rVV10.", "zero_point_term_to_add_eV": {"r²SCAN+rVV10": -0.04}}, {"quantity": "desorption energy of what leaves", "definition": "The energy of the products apart less that of the path's end. It includes the surface's relaxation afterwards, and no barrier to it was searched for.", "eV": {"r²SCAN+rVV10": 0.25, "HSE06-D3(BJ)": 0.28, "rev-vdW-DF2": 0.18, "RPBE": -0.11, "ωB97M-V": 0.27}, "agreement": "The slab's 4 methods with dispersion agree on the sign, and span 0.10 eV, or 40% of r²SCAN+rVV10's value. RPBE, without dispersion, has the opposite sign to r²SCAN+rVV10.", "zero_point_term_to_add_eV": {"r²SCAN+rVV10": -0.04}}], "rate_constants": {"about": "log₁₀ of rates in s⁻¹ over one saddle at one site, by harmonic transition-state theory. Each takes its method's energies, and r²SCAN+rVV10's quantum vibrations of the atoms that the zero-point terms cover, with those under 50 cm⁻¹ raised to that. The spread is that of the methods with dispersion. It isn't the whole error, since tunnelling, other paths, anharmonic motion and the other atoms' entropy are left out. None is given where a barrier is too low for the theory, or from a molecule that the method binds by under 3kT. They haven't been checked against measurements, and aren't rates of growth or etching.", "tables": [{"of": "From the surface before the step over the saddle.", "rates": [{"celsius": 700, "log10_per_second": {"r²SCAN+rVV10": 1.8, "HSE06-D3(BJ)": 1.5, "rev-vdW-DF2": 2.1, "RPBE": 1.9, "ωB97M-V": 0.7}, "spread_in_decades": 1.4}, {"celsius": 900, "log10_per_second": {"r²SCAN+rVV10": 3.8, "HSE06-D3(BJ)": 3.5, "rev-vdW-DF2": 4.0, "RPBE": 3.9, "ωB97M-V": 2.8}, "spread_in_decades": 1.2}, {"celsius": 1100, "log10_per_second": {"r²SCAN+rVV10": 5.2, "HSE06-D3(BJ)": 5.0, "rev-vdW-DF2": 5.4, "RPBE": 5.3, "ωB97M-V": 4.4}, "spread_in_decades": 1.0}]}]}, "states": {"about": "All of these are r²SCAN+rVV10's, unless a key names another method. An atom's number is its place in the cell, and a bonded neighbour is any atom within about 1.3 times the sum of the covalent radii, which at a saddle can be a mere contact. Energies count from the surface before the step, with any arriving gas far away. An imaginary wavenumber is from DFT's curvature along a direction that the optimiser's model gave, so its size is a lower limit. Stiff vibrations are the harmonic ones above 1300 cm⁻¹, of the atoms around the reacting bonds alone. A slab's gap and edges are those of the whole thin slab at its k-points, surface states and underside included, so they aren't the material's own. Those points omit Γ, so they can overstate even the slab's gap, and serve only to compare states. Where a molecule has no bound empty level, its LUMO is a state of its box. The dipole is the whole cell's, and is positive where its positive end is on top.", "in_order": [{"state": "the surface before the step", "is": "a minimum", "energy_eV": 0.0, "lengths_Å": {"C114–H113": 2.96, "Ga2–C114": 1.96, "N6–H113": 1.02}, "stiff_vibrations_per_cm": [1451, 1461, 3016, 3089, 3117, 3428], "bonded_neighbours_Å": {"Ga2": "C114 1.96, N22 2.00, N23 2.00, N6 2.02", "N6": "H113 1.02, Ga26 1.96, Ga27 1.96, Ga2 2.02", "H113": "N6 1.02", "C114": "H115 1.09, H117 1.09, H116 1.09, Ga2 1.96"}, "bader_charges_e": {"Ga2": 1.55, "N6": -1.47, "H113": 0.35, "C114": -0.42}, "gap_eV": {"r²SCAN+rVV10": 2.39, "HSE06-D3(BJ)": 3.2}, "band_edges_from_the_vacuum_eV": {"r²SCAN+rVV10": {"highest_filled": -5.61, "lowest_empty": -3.22}, "HSE06-D3(BJ)": {"highest_filled": -6.02, "lowest_empty": -2.82}}, "dipole_e_Å": 0.26}, {"state": "the path's start", "is": "a minimum", "energy_eV": 0.0, "lengths_Å": {"C114–H113": 2.96, "Ga2–C114": 1.96, "N6–H113": 1.02}}, {"state": "the saddle", "is": "a saddle", "energy_eV": 2.33, "lengths_Å": {"C114–H113": 1.37, "Ga2–C114": 2.21, "N6–H113": 1.46}, "angles_deg": {"Ga2–C114–H113": 55, "N6–H113–C114": 159}, "imaginary_wavenumber_per_cm": 1483, "stiff_vibrations_per_cm": [1449, 1495, 1697, 2954, 3069, 3135], "bonded_neighbours_Å": {"Ga2": "H113 1.81, N6 1.93, N22 1.94, N23 1.94, C114 2.21", "N6": "Ga27 1.91, Ga26 1.91, Ga2 1.93", "H113": "C114 1.37, Ga2 1.81", "C114": "H115 1.09, H117 1.09, H116 1.10, H113 1.37, Ga2 2.21"}, "bader_charges_e": {"Ga2": 1.64, "N6": -1.6, "H113": 0.34, "C114": -0.45}, "gap_eV": {"r²SCAN+rVV10": 2.37, "HSE06-D3(BJ)": 3.19}, "dipole_e_Å": 0.33}, {"state": "the path's end", "is": "a minimum", "energy_eV": 1.35, "lengths_Å": {"C114–H113": 1.09, "Ga2–C114": 2.92, "N6–H113": 2.83}, "stiff_vibrations_per_cm": [1331, 1357, 1560, 1568, 2976, 3074, 3106, 3149], "bonded_neighbours_Å": {"Ga2": "N6 1.83, N22 1.93, N23 1.93", "N6": "Ga2 1.83, Ga27 1.90, Ga26 1.90", "H113": "C114 1.09", "C114": "H117 1.09, H115 1.09, H116 1.09, H113 1.09"}, "bader_charges_e": {"Ga2": 1.57, "N6": -1.6, "H113": -0.01, "C114": -0.05}, "gap_eV": {"r²SCAN+rVV10": 2.36, "HSE06-D3(BJ)": 3.18}, "dipole_e_Å": 0.34}, {"state": "the surface after the step", "is": "a minimum", "bonded_neighbours_Å": {"Ga2": "N6 1.82, N22 1.93, N23 1.93", "N6": "Ga2 1.82, Ga27 1.90, Ga26 1.90"}, "bader_charges_e": {"Ga2": 1.54, "N6": -1.59}, "gap_eV": {"r²SCAN+rVV10": 2.35, "HSE06-D3(BJ)": 3.17}, "band_edges_from_the_vacuum_eV": {"r²SCAN+rVV10": {"highest_filled": -5.71, "lowest_empty": -3.36}, "HSE06-D3(BJ)": {"highest_filled": -6.1, "lowest_empty": -2.93}}, "dipole_e_Å": 0.19}, {"state": "the leaving gas", "is": "a molecule of CH₄", "lengths_Å": {"C114–H113": 1.09}, "bonded_neighbours_Å": {"H113": "C114 1.09", "C114": "H115 1.09, H117 1.09, H113 1.09, H116 1.09"}, "bader_charges_e": {"H113": -0.01, "C114": 0.02}, "homo_lumo_gap_eV": {"r²SCAN+rVV10": 9.74, "HSE06-D3(BJ)": 10.18}}]}, "structures": {"about": "Positions in Å of the reacting groups and the atoms that hold them, with the vacuum along +z. The slab is periodic in its plane, so two bonded atoms may be printed a cell apart. The minima and saddles are r²SCAN+rVV10's.", "the path's start": "Ga2 4.91 2.61 13.91; N6 4.91 4.63 13.72; N22 3.28 1.97 12.93; N23 6.53 1.97 12.93; Ga26 3.23 5.29 12.94; Ga27 6.58 5.29 12.94; H113 4.91 4.91 14.71; C114 4.91 2.16 15.81; H115 4.02 2.56 16.31; H116 4.92 1.07 15.93; H117 5.79 2.57 16.31", "the saddle": "Ga2 4.91 2.71 13.62; N6 4.91 4.64 13.73; N22 3.27 1.95 12.93; N23 6.55 1.95 12.93; Ga26 3.28 5.29 12.98; Ga27 6.54 5.29 12.98; H113 4.91 3.89 14.98; C114 4.90 2.81 15.82; H115 4.00 3.04 16.39; H116 4.92 1.72 15.71; H117 5.79 3.06 16.40", "the path's end": "Ga2 4.91 2.80 13.53; N6 4.91 4.62 13.71; N22 3.27 1.95 12.94; N23 6.54 1.95 12.94; Ga26 3.28 5.28 12.99; Ga27 6.54 5.28 12.99; H113 4.91 2.88 15.95; C114 4.90 1.84 16.29; H115 4.00 1.69 16.88; H116 4.91 1.11 15.48; H117 5.79 1.68 16.90"}, "run_times": ["relaxations with the learned potential PET-MAD and D3(BJ) (117 atoms): 34 s on 8 vCPUs (AMD EPYC).", "search for the step's paths with the learned potential PET-MAD and D3(BJ) (117 atoms): 1,333 s on 16 vCPUs (AMD EPYC).", "r²SCAN+rVV10 relaxation in our DFT code, with the learned potential PET-MAD choosing the steps, 3 runs (112 to 117 atoms): 63 to 161 s each on 16 vCPUs (AMD EPYC, Intel Xeon).", "r²SCAN+rVV10 single point in our DFT code, with a search for lower electronic states, 7 runs (112 to 117 atoms): 127 to 299 s each on 16 vCPUs (AMD EPYC, Intel Xeon).", "r²SCAN+rVV10 search for saddles and their ends in our DFT code, with the learned potential PET-MAD choosing the steps (117 atoms): 1,003 s on 16 vCPUs (Intel Xeon).", "r²SCAN+rVV10 relaxation of a molecule in our DFT code, with the learned potential PET-MAD choosing the steps (5 atoms): 16 s on 8 vCPUs (AMD EPYC).", "r²SCAN+rVV10 single point of a molecule in our DFT code, with a search for lower electronic states (5 atoms): 29 s on 8 vCPUs (Intel Xeon).", "rev-vdW-DF2 single point of a molecule in our DFT code, with a search for lower electronic states (5 atoms): 11 s on 8 vCPUs (AMD EPYC).", "RPBE single point of a molecule in our DFT code, with a search for lower electronic states (5 atoms): 9 s on 8 vCPUs (AMD EPYC).", "HSE06-D3(BJ) single point of a molecule in our DFT code, with a search for lower electronic states (5 atoms): 13 s on 8 vCPUs (AMD EPYC).", "ωB97M-V single point of a molecule in our DFT code, with a search for lower electronic states (5 atoms): 33 s on 8 vCPUs (AMD EPYC).", "rev-vdW-DF2 single point in our DFT code, with a search for lower electronic states (117 atoms): 185 s on 16 vCPUs (Intel Xeon).", "RPBE single point in our DFT code, with a search for lower electronic states (117 atoms): 80 s on 16 vCPUs (AMD EPYC).", "HSE06-D3(BJ) single point in our DFT code, with a search for lower electronic states (117 atoms): 26 s on one H100.", "ωB97M-V single point in our DFT code, with a search for lower electronic states (117 atoms): 61 s on one H100.", "rev-vdW-DF2 single points on 3 structures in our DFT code, with a search for lower electronic states (117 atoms): 284 s on 16 vCPUs (AMD EPYC).", "RPBE single points on 3 structures in our DFT code, with a search for lower electronic states (117 atoms): 619 s on 16 vCPUs (Intel Xeon).", "HSE06-D3(BJ) single points on 3 structures in our DFT code, with a search for lower electronic states (117 atoms): 74 s on one H100.", "ωB97M-V single points on 3 structures in our DFT code, with a search for lower electronic states (117 atoms): 175 s on one H100.", "r²SCAN+rVV10 force constants by finite differences in our DFT code, 4 runs (112 to 117 atoms): 1,262 to 3,093 s each on 16 vCPUs (Intel Xeon).", "r²SCAN+rVV10 force constants by finite differences in our DFT code (5 atoms): 60 s on 8 vCPUs (AMD EPYC)."]}